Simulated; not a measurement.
{"formula": "Ca2LaNi4Ga2", "space_group": "C2/m", "property": "relaxed structure and formation energy", "method": {"name": "r²SCAN", "program": "dft", "known_error": "On alloys and other crystals with few anions or none in our tests, it missed measured formation enthalpies by 0.05 eV per atom and volumes by 1.5% on average. Its competing phases and elements may have used any of our builds. Put on one zero, their energies agreed within 0.13 meV per atom in nine of ten, but about one magnetic run in fifty ended in another state."}, "notes": ["A learned potential took the relaxation's first steps, and DFT finished it. No distortion of lower symmetry was looked for, except any that an order of spins or orbitals brings, so the crystal may be unstable against one.", "The hull is built from a list of measured and predicted phases of these elements, in the same method. Most of those were relaxed by a learned potential and then loosely by DFT, which in a few left the potential's cell as it was.", "In our tests the cohesive energies of 22 transition metals missed by 0.4 eV per atom on average, and a compound carries its elements' errors in proportion.", "The states at the Fermi level are averaged over about 0.1 eV.", "A label such as Ni1 counts that element's sites, in the structure's order.", "Our list of phases has no other structure of this formula, so none was compared."], "values": {"formation_energy_eV_per_atom": -0.407, "energy_above_hull_meV_per_atom": 7, "cohesive_energy_eV_per_atom": 4.01, "band_gap_eV": 0.0, "states_at_fermi_level_per_eV_per_atom": 0.59, "unenhanced_sommerfeld_coefficient_mJ_per_K2_per_mol_of_atoms": 1.4, "density_g_per_cm3": 5.86, "volume_Å3_per_atom": 18.68, "magnetic_order": "none", "dimensions_of_bonding": 3, "is_polar": false, "nearest_neighbours_Å": {"Ni–Ga": 2.42, "La–Ni": 2.83, "Ca–Ni": 2.92}, "neighbours": {"Ca": "6 Ni (1 at 2.92, 3 at 2.96 and 2 at 3.01 Å), 4 Ga (1 at 3.12, 1 at 3.14 and 2 at 3.34 Å) and 3 Ca (1 at 3.39 and 2 at 3.50 Å)", "La": "8 Ni (2 at 2.83, 4 at 3.18 and 2 at 3.19 Å, the nearest two 180° apart) and 6 Ga (2 at 3.43 and 4 at 3.45 Å)", "Ni1": "2 Ga at 2.45 Å, 2 Ni at 2.55 and 2.66 Å, 5 Ca (3 at 2.96 and 2 at 3.01 Å) and 1 La at 3.19 Å", "Ni2": "3 Ga (2 at 2.42 and 1 at 2.46 Å), 3 Ni (2 at 2.52 and 1 at 2.55 Å), 3 La (1 at 2.83 and 2 at 3.18 Å) and 1 Ca at 2.92 Å", "Ga": "5 Ni (2 at 2.42, 2 at 2.45 and 1 at 2.46 Å), 4 Ca (1 at 3.12, 1 at 3.14 and 2 at 3.34 Å) and 3 La (1 at 3.43 and 2 at 3.45 Å) [icosahedron]"}, "shortest_distances_of_other_pairs_Å": {"Ca–La": 3.81}, "lowest_mixture_of_other_formulas": [{"formula": "Ca2Ni2Ga", "space_group": "C2/c", "share_of_atoms": 0.556, "formation_energy_eV_per_atom": -0.335, "structure_is_by_analogy": true}, {"formula": "LaNiGa", "space_group": "P2_1/c", "share_of_atoms": 0.222, "formation_energy_eV_per_atom": -0.615, "structure_is_from": "the Materials Project"}, {"formula": "LaNi4Ga", "space_group": "Cmmm", "share_of_atoms": 0.222, "formation_energy_eV_per_atom": -0.408, "structure_is_by_analogy": true}], "energy_above_that_mixture_meV_per_atom": 7}, "structure": {"cell": {"a": 10.111, "b": 4.145, "c": 8.16, "beta": 100.44}, "sites": [["Ca", "4i", 0.374, 0, 0.6115], ["La", "2a", 0, 0, 0], ["Ni", "4i", 0.0867, 0, 0.6437], ["Ni", "4i", 0.2587, 0, 0.9148], ["Ga", "4i", 0.3232, 0, 0.2201]], "relaxed_in": "r²SCAN", "before_relaxation": {"source": "a calculated one from the Open Quantum Materials Database", "space_group": "C2/m", "cell": {"a": 10.139, "b": 4.17, "c": 8.224, "beta": 99.81}, "sites": [["Ca", "4i", 0.3744, 0, 0.6141], ["La", "2a", 0, 0, 0], ["Ni", "4i", 0.0858, 0, 0.6418], ["Ni", "4i", 0.2606, 0, 0.9143], ["Ga", "4i", 0.3236, 0, 0.2203]]}}, "notes_on_the_results": {"notes": ["The formation energy is relative to fcc Ca, double hcp La, ferromagnetic fcc Ni and α-Ga.", "No lower state came from starting with parallel or opposed spins."]}, "run_times": {"relaxation_and_ground_state": ["The learned potential PET-OMat, first guess at the structure, which DFT may not use (9 atoms): 9 s on 4 vCPUs (AMD EPYC).", "r²SCAN single point, 3 runs (9 atoms): from 14 s (240 k-points, light settings) to 20 s (60 k-points, spin-polarised) on 4 vCPUs (AMD EPYC), summing to 51 s.", "r²SCAN single point, 9 runs: from 9 s (9 atoms, 200 k-points, spin-polarised, light settings) to 15 s (18 atoms, 120 k-points, spin-polarised, light settings) on 16 vCPUs (AMD EPYC), summing to 1.8 min.", "r²SCAN relaxation (9 atoms, 240 k-points, 6 steps): 18 s on 16 vCPUs (AMD EPYC).", "r²SCAN single point with band energies (9 atoms, 288 k-points, bands at 369 k-points): 15 s on 16 vCPUs (AMD EPYC).", "Together these used 42 vCPU-minutes."]}}